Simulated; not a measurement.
{"material": "amorphous Zn₆₄Al₃₁In₅ oxide", "nominal_atomic_percent": {"Al": 14.22, "In": 2.29, "O": 54.13, "Zn": 29.36}, "how_its_cells_were_made": "The learned potential PET-MAD-S 1.6 cooled 6 melts of about 97 atoms (starting temperature 2900 to 3500 K) at 64 to 77 K/ps, with its pressure corrected to DFT's, to 45% of their starting temperature, and then to 300 K in a few ps. VASP, in r²SCAN+rVV10 without spin, then relaxed each glass's atoms and volume at 0 K. Springs kept the hot anions from pairing. So fast a quench leaves more disorder than a real glass has, and the composition may really crystallise or unmix.", "cell": "Number 3 of 6. One cell's values scatter about the glass's.", "atoms_in_the_cell": {"Al": 14, "In": 2, "O": 53, "Zn": 29}, "structure": {"method": "A learned potential's quench, last relaxed in r²SCAN+rVV10 by our DFT code.", "cubic_cell_side_angstrom": 10.593, "positions_angstrom": {"Al": [[6.63, 6.4, 9.0], [0.45, 1.0, 4.89], [9.61, 3.48, 4.75], [6.67, 4.0, 4.28], [10.31, 1.74, 10.41], [4.81, 9.82, 5.08], [5.97, 3.46, 1.32], [8.35, 4.12, 9.67], [3.12, 7.26, 4.83], [8.25, 10.16, 0.82], [8.73, 6.43, 4.57], [3.06, 1.07, 3.56], [4.91, 6.46, 1.2], [5.88, 0.87, 10.15]], "In": [[3.03, 8.71, 2.17], [1.91, 7.79, 10.0]], "O": [[4.82, 4.76, 1.66], [6.17, 6.61, 0.05], [5.62, 7.53, 2.42], [1.18, 4.47, 1.67], [2.63, 0.98, 8.46], [0.06, 8.48, 8.6], [6.82, 3.82, 10.42], [9.68, 0.6, 1.02], [3.34, 7.15, 0.84], [6.25, 7.89, 8.19], [3.56, 0.14, 2.06], [0.93, 8.52, 2.78], [2.74, 6.08, 3.63], [9.86, 2.95, 3.07], [4.76, 0.74, 4.23], [1.23, 0.78, 3.23], [7.33, 0.01, 2.27], [0.07, 2.54, 5.77], [6.4, 9.05, 5.12], [10.09, 5.19, 4.69], [0.6, 10.12, 6.01], [9.37, 0.61, 4.29], [9.62, 3.42, 0.1], [4.08, 9.76, 6.71], [7.07, 5.74, 4.24], [9.07, 8.15, 4.29], [2.74, 7.14, 8.22], [2.99, 2.82, 3.17], [6.06, 5.12, 7.86], [10.06, 1.23, 8.74], [4.55, 6.97, 5.8], [3.67, 4.07, 9.25], [2.41, 1.36, 5.28], [3.57, 8.83, 4.2], [8.42, 6.61, 6.38], [8.91, 6.18, 2.4], [8.46, 3.32, 8.1], [5.37, 1.87, 0.89], [1.43, 1.88, 0.29], [1.76, 9.52, 0.45], [1.49, 7.36, 5.54], [8.34, 5.87, 9.27], [7.51, 0.29, 10.02], [8.73, 8.46, 0.7], [7.99, 3.51, 5.34], [0.97, 4.1, 8.63], [0.34, 6.62, 0.1], [8.24, 10.17, 7.01], [5.9, 1.71, 8.52], [4.61, 10.29, 9.94], [2.72, 4.67, 6.15], [6.95, 3.13, 2.76], [5.17, 3.76, 5.11]], "Zn": [[3.35, 3.09, 5.17], [3.02, 4.64, 2.39], [7.88, 4.81, 6.89], [4.49, 0.43, 8.1], [0.77, 4.72, 10.43], [10.37, 2.9, 7.64], [9.75, 4.54, 2.01], [7.87, 1.18, 8.15], [8.15, 9.88, 4.79], [8.41, 1.59, 2.87], [10.05, 10.14, 7.71], [9.41, 7.42, 9.7], [2.37, 2.69, 9.24], [5.51, 0.58, 2.42], [10.3, 7.39, 1.86], [2.94, 0.43, 0.06], [7.55, 8.32, 6.84], [4.81, 5.15, 6.34], [2.59, 5.11, 8.02], [7.41, 7.21, 1.56], [4.46, 7.97, 7.57], [1.36, 5.37, 4.91], [0.28, 8.68, 4.61], [5.95, 7.29, 4.3], [1.2, 2.57, 2.22], [2.28, 0.17, 6.78], [0.52, 10.22, 1.85], [1.01, 7.7, 7.24], [5.46, 3.57, 8.92]]}}, "density": {"method": "The volume that VASP's r²SCAN+rVV10 gave after the learned potential's quench.", "known_error": "It was 4% from the measured density (root mean square) in 45 oxide glasses and dense films.", "g_per_cm3": 4.68}, "thermal_conductivity": {"method": "Calculated by the harmonic theory of Allen and Feldman, in r²SCAN+rVV10 without spin, by our plane-wave PAW DFT code. That relaxed the cell's atoms again at its volume, to 0.003 eV/Å, and found its force constants by perturbation theory, at 500 eV and Γ. They were interpolated to 4×4×4 wavevectors, with the long-ranged forces of the Born charges. A mode's diffusivity sums its couplings to the others by the heat flux, and we gave that sum's delta function a Gaussian's standard deviation of 1.2 meV, which is four spacings of the lower half of the modes. The modes have Bose–Einstein statistics, and the structure is frozen at every temperature. Anharmonicity, the long free paths of sound waves, any electrons' heat and a film's interfaces are left out.", "known_error": "It usually reads low, and it failed its check on films. For about 55 bulk oxide glasses at room temperature, it gave a median 0.8 of the measured value, and 0.65 to 1.1 for eight in ten. About a quarter of those were measured as diffusivities, which we multiplied by our own heat capacities. For 19 oxide and nitride films the median was 0.8 too, but that range was 0.5 to 1.6, and it predicted the changes between one laboratory's films no better than assuming none. In–Zn and In–Ga–Zn oxides read 0.45 to 0.75, and no oxide of Hf or Zr could be checked. Other temperatures are nearly unchecked, and the cold values can be much lower still, as Si₃N₄'s was at 100 K.", "at_300_k_w_per_m_k": 0.713, "along_x_y_and_z_at_300_k_w_per_m_k": [0.752, 0.713, 0.673], "by_temperature_w_per_m_k": {"100 K": 0.397, "150 K": 0.523, "200 K": 0.609, "250 K": 0.67, "300 K": 0.713, "400 K": 0.766, "500 K": 0.796, "600 K": 0.813}}, "dielectric_response": {"method": "Perturbation theory in r²SCAN+rVV10 by our DFT code, on a shifted 2×2×2 mesh, with the ions' part from the harmonic modes at Γ. One soft mode can dominate that part in a cell.", "known_error": "These weren't themselves checked against measurements. In 356 oxide cells both constants were a median 2% above those of a method in VASP, whose static constant erred by about 25% against measured oxides. That one was 1.6 to 1.8 times too high for five of nine films with much La or Zr, and only 0.4 to 0.6 of the four highest measured constants, those of Nb₂O₅, SrTa₂O₆, LaLuO₃ and a bismuth borate.", "electronic_dielectric_constant": 3.53, "static_dielectric_constant": 9.92, "mean_born_charges_e": {"Al": 2.67, "In": 3.06, "O": -1.94, "Zn": 2.05}}, "run_times": ["r²SCAN+rVV10 relaxation, perturbation theory with a field and Allen–Feldman sums in our DFT code (98 atoms): 460 s on 16 vCPUs (AMD EPYC)."]}